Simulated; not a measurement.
{"formula": "Sr2MgWN4", "space_group": "Pmmn", "property": "orbital make-up of the electronic states", "method": {"name": "r²SCAN, with Löwdin's projections of the states", "program": "our DFT code", "known_error": "In our tests on 61 crystals, our DFT code and VASP agreed within 0.05 eV on a centre and 1 point on a share nine times in ten, but another choice of orbitals often changes a share by 10 to 60% of itself, and typically moves a centre by 0.1 eV, or by 0.3 for an early metal's d and 0.7 for a metal's p."}, "notes": ["Our DFT code projects the states on free atoms' orbitals, made orthogonal by Löwdin's method, and our own script averages over energy, so counts and shares are approximate.", "A shell's centre is the mean energy of the middle 80% of its filled states, over all its element's atoms, and its marks are the means around their 10% and 90% points. Its count includes its share of the bonds, so a formally empty shell has one too.", "What a shell has below the lowest energy that is counted, as in the 2s bands of N, O and F, is left out, so its count can be short.", "Energies are from the valence-band top, and states are counted down to −12 eV. A shell may have gaps between its marks, so its centre is a mean and needn't be a level. Weight in a distant band can pull a mark far out, and the centre too.", "The shares of the highest filled and the lowest empty state are means over any states that are degenerate with them. Those within 0.3 eV can differ, since a flatter band nearby can outweigh that state.", "The empty d shell of Sr is projected on for the shares, and not for the counts.", "The d shell of Sr is wide enough to take in part of the neighbours' states, so its weight in the filled states can be too high.", "These states are calculated without spin–orbit coupling, which would split W 5d.", "The remaining notes are on the crystal's structure and ground state.", "The gap in r²SCAN is typically 20 to 30% too narrow, by our tests."], "caution": "Some of these results are doubtful; see the notes after them.", "values": {"filled_shells": {"W 5d": {"electrons_per_atom": 3.6, "centre_eV": -3.45, "lower_mark_eV": -4.2, "upper_mark_eV": -2.7}, "N 2p": {"electrons_per_atom": 4.5, "centre_eV": -2.06, "lower_mark_eV": -3.9, "upper_mark_eV": -0.4}}, "shares_within_0.3_eV_of_the_valence_band_top_percent": {"N 2p": 92, "Sr 4d": 4, "W 5d": 1, "the rest": 3}, "shares_within_0.3_eV_of_the_conduction_band_bottom_percent": {"Sr 4d": 33, "W 5d": 15, "N 2p": 5, "the rest": 47}, "shares_of_the_highest_filled_state_percent": {"N 2p": 93, "Sr 4d": 4, "W 5d": 1, "the rest": 3}, "shares_of_the_lowest_empty_state_percent": {"Sr 4d": 33, "W 5d": 9, "N 2p": 3, "the rest": 55}}, "structure": {"origin_choice": 2, "cell": {"a": 5.935, "b": 7.112, "c": 6.16}, "sites": [["Sr", "4e", 0.25, 0.0019, 0.238], ["Mg", "2a", 0.25, 0.25, 0.7872], ["W", "2b", 0.25, 0.75, 0.7982], ["N", "4e", 0.25, 0.5219, 0.6443], ["N", "4f", 0.5047, 0.25, 0.0143]], "relaxed_in": "r²SCAN", "starting_structure": "a calculated one from the Alexandria database"}, "ground_state": {"method": "r²SCAN", "program": "our DFT code", "energy_above_hull_meV_per_atom": 40, "magnetic_order": "none"}, "notes_on_the_results": {"notes": ["The rest of the states lies in shells that aren't named, such as most elements' outer s, or in no orbital, as between the atoms. At the conduction-band bottom it is so large that the named shells are a poor description. Most metals' empty p shells aren't projected on, so their neighbours' counts and shares take in part of that weight.", "The remaining notes are on the crystal's structure and ground state.", "The crystal's relaxation began in space group Pmn2_1 with 16 atoms in the primitive cell, and ended within 0.03 Å of the higher symmetry of space group Pmmn."]}, "run_times": {"this_property": ["Our DFT code, r²SCAN single point with density of states, 2 runs (16 atoms, 80 k-points, 720-point k-mesh for the density of states): 47 to 50 s each on 16 vCPUs (AMD EPYC).", "Of these, the runs added for the analysis of the shells (methods run: r²SCAN) used 13 vCPU-minutes.", "Of these, the runs added for the analysis of the band edges (methods run: r²SCAN) used 13 vCPU-minutes.", "A calculation may also rest on runs that weren't added for it."]}}